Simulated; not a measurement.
{"formula": "C3H8N10O4", "space_group": "P-1", "property": "Bader charges", "method": {"name": "r²SCAN+rVV10, with Bader's analysis of the density", "program": "our DFT code", "known_error": "In our tests on over 100 crystals, our DFT code's and VASP's mean charges of an element differed by 0.01 e in the median, and by about 0.3 e at most, in perchlorates, where our DFT code's match a calculation with all the electrons."}, "notes": ["Sites are numbered by element in the order of the structure's list, and are given only where an element's atoms differ by 0.05 e or more.", "A Bader charge is not an oxidation state: in a salt it's usually smaller, and in an alloy it also counts how the atoms share the space.", "Our own script averages the atoms' charges, and gives any maximum of the density on a bond between two like atoms of a non-metal or metalloid to those atoms."], "caution": "The crystal's structure or ground state is in some doubt; see the notes after the results.", "structure": {"cell": {"a": 6.36, "b": 8.482, "c": 8.711, "alpha": 101.81, "beta": 88.85, "gamma": 98.8}, "sites": [["C", "2i", 0.133, 0.2381, 0.0226], ["C", "2i", 0.2477, 0.627, 0.4982], ["C", "2i", 0.252, 0.7935, 0.5015], ["H", "2i", 0.1509, 0.8121, 0.8808], ["H", "2i", 0.1534, 0.7209, 0.0426], ["H", "2i", 0.1674, 0.0323, 0.271], ["H", "2i", 0.1531, 0.3265, 0.823], ["H", "2i", 0.1809, 0.2276, 0.3535], ["H", "2i", 0.4005, 0.2125, 0.1284], ["H", "2i", 0.4867, 0.2235, 0.8078], ["H", "2i", 0.5199, 0.4213, 0.8758], ["O", "2i", 0.2921, 0.0684, 0.5823], ["O", "2i", 0.3001, 0.3898, 0.5639], ["O", "2i", 0.3383, 0.6068, 0.7464], ["O", "2i", 0.4008, 0.9298, 0.7392], ["N", "2i", 0.0784, 0.7812, 0.9769], ["N", "2i", 0.1303, 0.1412, 0.2568], ["N", "2i", 0.1377, 0.6557, 0.2773], ["N", "2i", 0.1756, 0.5451, 0.3571], ["N", "2i", 0.1839, 0.8067, 0.3617], ["N", "2i", 0.2385, 0.3077, 0.9133], ["N", "2i", 0.2396, 0.1856, 0.1271], ["N", "2i", 0.2994, 0.5369, 0.6101], ["N", "2i", 0.3185, 0.9393, 0.6156], ["N", "2i", 0.4591, 0.3117, 0.9012]], "relaxed_in": "r²SCAN+rVV10", "starting_structure": "a measured one from the Crystallography Open Database"}, "values": {"mean_charges_e": {"C": 1.21, "H": 0.46, "O": -0.48, "N": -0.53}, "charges_of_unlike_sites_e": {"C1": 1.81, "C2": 0.91, "C3": 0.91, "H1": 0.49, "H2": 0.48, "H3": 0.44, "H4": 0.48, "H5": 0.43, "H6": 0.49, "H7": 0.42, "H8": 0.41, "N1": -1.29, "N2": -0.73, "N3": -0.15, "N4": -0.65, "N5": -0.67, "N6": -0.92, "N7": -0.92, "N8": 0.33, "N9": 0.35, "N10": -0.71}, "mean_basin_volumes_Å3": {"C": 6.3, "H": 3.1, "O": 14.7, "N": 12.3}}, "ground_state": {"method": "r²SCAN+rVV10", "program": "our DFT code", "energy_above_hull_meV_per_atom": 493, "magnetic_order": "none"}, "notes_on_the_results": {"notes": ["The remaining notes are on the crystal's structure and ground state.", "The crystal's relaxation moved far from the starting structure.", "Its volume ends 9% smaller than in the measured structure from which it began. The calculation leaves out thermal and zero-point expansion.", "In our tests on crystals of molecules, so narrow a gap in r²SCAN+rVV10 was typically 25 to 40% narrower than HSE06's, which may itself be too narrow."]}, "run_times": {"this_property": ["Our DFT code, r²SCAN+rVV10 single point with Bader charges (50 atoms, 96 k-points): 28 s on 16 vCPUs (AMD EPYC)."]}}